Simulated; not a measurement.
{"formula": "Sc6C2O", "space_group": "C2/m", "property": "relaxed structure and formation energy", "method": {"name": "r²SCAN", "program": "dft", "known_error": "On alloys and other crystals with few anions or none in our tests, it missed measured formation enthalpies by 0.05 eV per atom and volumes by 1.5% on average. Its competing phases and elements may have used any of our builds. Put on one zero, their energies agreed within 0.13 meV per atom in nine of ten, but about one magnetic run in fifty ended in another state."}, "notes": ["A learned potential took the relaxation's first steps, and DFT finished it. No distortion of lower symmetry was looked for, except any that an order of spins or orbitals brings, so the crystal may be unstable against one.", "The hull is built from a list of measured and predicted phases of these elements, in the same method. Most of those were relaxed by a learned potential and then loosely by DFT, which in a few left the potential's cell as it was.", "In our tests the cohesive energies of 22 transition metals missed by 0.4 eV per atom on average, and a compound carries its elements' errors in proportion.", "The states at the Fermi level are averaged over about 0.1 eV.", "A label such as Sc1 counts that element's sites, in the structure's order.", "The formation energy is relative to hcp Sc (ferromagnetic in r²SCAN, unlike the real metal; the moments lower that metal by about 40 meV per Sc atom), graphite and O₂ molecules.", "Our list of phases has no other structure of this formula, so none was compared."], "structure": {"cell": {"a": 14.289, "b": 3.294, "c": 6.611, "beta": 103.9}, "sites": [["Sc", "4i", 0.1622, 0, 0.0948], ["Sc", "4i", 0.1698, 0, 0.5695], ["Sc", "4i", 0.4956, 0, 0.7598], ["C", "4i", 0.3366, 0, 0.6734], ["O", "2a", 0, 0, 0]], "relaxed_in": "r²SCAN", "before_relaxation": {"source": "a calculated one from the Alexandria database", "space_group": "C2/m", "cell": {"a": 14.331, "b": 3.3, "c": 6.617, "beta": 103.78}, "sites": [["Sc", "4i", 0.1627, 0, 0.0948], ["Sc", "4i", 0.1699, 0, 0.5702], ["Sc", "4i", 0.4953, 0, 0.7583], ["C", "4i", 0.3364, 0, 0.6729], ["O", "2a", 0, 0, 0]]}}, "values": {"formation_energy_eV_per_atom": -1.118, "energy_above_hull_meV_per_atom": 29, "cohesive_energy_eV_per_atom": 5.81, "band_gap_eV": 0.0, "states_at_fermi_level_per_eV_per_atom": 0.55, "unenhanced_sommerfeld_coefficient_mJ_per_K2_per_mol_of_atoms": 1.29, "density_g_per_cm3": 3.41, "volume_Å3_per_atom": 16.78, "magnetic_order": "none", "dimensions_of_bonding": 3, "is_polar": false, "nearest_neighbours_Å": {"Sc–C": 2.21, "Sc–O": 2.25}, "neighbours": {"Sc1": "2 C at 2.25 Å, 1 O at 2.25 Å and 12 Sc at 3.11 to 3.50 Å", "Sc2": "3 C (2 at 2.29 and 1 at 2.32 Å) and 12 Sc at 3.11 to 3.50 Å", "Sc3": "1 C at 2.21 Å, 2 O at 2.28 Å and 12 Sc at 3.12 to 3.47 Å", "C": "6 Sc at 2.21 to 2.32 Å [CSc₆ octahedron, angles 86 to 94°]", "O": "6 Sc (2 at 2.25 and 4 at 2.28 Å) [OSc₆ octahedron]"}, "lowest_mixture_of_other_formulas": [{"formula": "Sc2CO", "space_group": "I4_1/amd", "share_of_atoms": 0.444, "formation_energy_eV_per_atom": -2.146, "structure_is_from": "our own calculations"}, {"formula": "Sc2C", "space_group": "R-3m", "share_of_atoms": 0.333, "formation_energy_eV_per_atom": -0.579, "structure_is_by_analogy": true}, {"formula": "Sc", "share_of_atoms": 0.222}], "energy_above_that_mixture_meV_per_atom": 29}, "notes_on_the_results": {"notes": ["Through its 2 C and 1 O, Sc1 shares edges with 3 Sc, and corners with 9 Sc (Sc–O/C–Sc 92 to 180°). Through its 3 C, Sc2 shares edges with 3 Sc, and corners with 9 Sc (Sc–C–Sc 92 to 178°). Through its 1 C and 2 O, Sc3 shares edges with 3 Sc, and corners with 9 Sc (Sc–C/O–Sc 93 to 180°).", "The relaxed crystal is itself among the listed phases, one from Alexandria.", "No lower state came from starting with parallel or opposed spins."]}, "run_times": {"relaxation_and_ground_state": ["The learned potential PET-MAD, first guess at the structure, which DFT may not use (9 atoms): 12 s on 4 vCPUs (AMD EPYC).", "r²SCAN single point, 3 runs (9 atoms): from 12 s (240 k-points, light settings) to 18 s (80 k-points, spin-polarised) on 4 vCPUs (AMD EPYC), summing to 45 s.", "r²SCAN single point, 9 runs: from 7 s (9 atoms, 240 k-points, spin-polarised, light settings) to 28 s (18 atoms, 120 k-points, spin-polarised, light settings) on 16 vCPUs (AMD EPYC), summing to 1.9 min.", "r²SCAN relaxation (9 atoms, 288 k-points, 4 steps): 11 s on 16 vCPUs (AMD EPYC).", "r²SCAN single point with band energies (9 atoms, 288 k-points, bands at 404 k-points): 13 s on 16 vCPUs (AMD EPYC).", "Together these used 41 vCPU-minutes."]}}